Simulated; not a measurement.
{"formula": "Ni3Sn2As2", "space_group": "R-3m", "property": "optical response and colour of a metal", "method": {"name": "r²SCAN", "program": "dft", "known_error": "In our tests on 21 metals, its reflectance near 633 nm missed the measured one by 4 percentage points in the median, but by 19 to 28 in copper, TiN and AuAl₂, and in an earlier test by 38 in VN."}, "notes": ["The spectrum is that of independent particles, without local fields or spin–orbit coupling. The free electrons' damping isn't calculated, but taken as 0.1 eV. The transitions between bands are smeared by 0.1 eV, and their lifetimes, which would smooth peaks and dips, are left out.", "A reflectance is a flat surface's at normal incidence, and the colour is that of its mirror reflection in daylight. They and ε are means over polarisations. The film is free-standing and has that mean ε, and the sunlight is AM1.5G. The sphere is far smaller than the wavelength, and a value for a range is a mean over photon energy. The dip is the lowest clear local minimum from 390 to 750 nm, and its place is only rough.", "The lowest plasmon is taken as the first energy at which ε₁ rises through zero with an ε₂ under 2, or under 5 if that zero is sharp. The strongest peak of energy loss can lie far higher. Over 8 eV ε₁ often grazes zero, so the plasmon can be many eV wide, and another zero could have counted. Its energy hasn't been tested against measurement."], "structure": {"cell": {"a": 5.302, "c": 14.141}, "sites": [["Ni", "9d", 0.5, 0, 0.5], ["Sn", "3a", 0, 0, 0], ["Sn", "3b", 0, 0, 0.5], ["As", "6c", 0, 0, 0.2899]], "relaxed_in": "r²SCAN", "starting_structure": "a calculated one from the Alexandria database"}, "values": {"unscreened_plasma_energy_of_free_electrons_eV": 4.03, "polarisation_of_plasmon_and_onset": "none, as they are those of the mean ε", "lowest_plasmon_eV": 16.89, "interband_onset_eV": null, "reflectance_percent": {"450 nm": 52, "550 nm": 58, "633 nm": 57, "650 nm": 56}, "permittivity_at_633_nm": {"ε1": 6.1, "ε2": 28}, "dip_in_reflectance": {"wavelength_nm": 420, "reflectance_percent": 51}, "interband_ε2": {"0.5 eV": 42, "0.75 eV": 38, "1 eV": 35, "1.25 eV": 32, "1.5 eV": 26, "2 eV": 28, "3 eV": 17, "5 eV": 9.9}, "colour_CIELAB": {"L*": 80, "a*": -1, "b*": 5, "C*": 5}, "sunlight_absorbed_by_an_opaque_piece_percent": 42, "daylight_through_a_10_nm_film_percent": 17, "width_of_hyperbolic_range_eV": 0.0, "absorption_of_a_small_sphere_in_water_um2_per_um3": {"400 to 700 nm": 12, "700 to 1350 nm": 4.5}, "mean_interband_ε2_from_800_to_2500_nm": 34}, "ground_state": {"method": "r²SCAN", "program": "dft", "energy_above_hull_meV_per_atom": 117, "magnetic_order": "none"}, "notes_on_the_results": {"notes": ["The free electrons' plasma energy is 4.03 eV (4.0 across c and 4.1 along c). The mean ε₁ first rises through zero at 0.85 eV, but with an ε₂ of 39 that is too damped to count as a plasmon. The lowest zero that is sharp, or has little loss, is the plasmon at 16.89 eV.", "The mean ε₂ of the transitions between bands is already over 1 at 0.3 eV, the lowest energy that is looked at, so no onset is given. A clear window, in which it stays under 1 just above the plasmon, is looked for only where the plasmon lies under 5 eV.", "The absorption of a small sphere of it in water has no strong, clear peak between 0.5 and 5 eV, but rises to 55 μm² per μm³ by 5 eV. The sphere's plasmon needs ε₁ near −3.5 and a small ε₂.", "From 2.70 eV to 3.35 eV, ε₁ is negative for one polarisation and positive for another, and that is the widest of several such stretches. But to count as hyperbolic it has to be larger in size than ε₂ in both, and no such range is 0.05 eV wide. Within that stretch it comes nearest at 2.96 eV, where ε is 2.8 + 16i across c and −4.3 + 19i along c."]}, "run_times": {"this_property": ["r²SCAN single point with independent-particle optics (7 atoms, 8×8×8 k-mesh, 109 bands, k·p interpolation between the k-points): 95 s on 4 vCPUs (Intel Xeon)."]}}